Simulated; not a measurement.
{"formula": "FeNi12Sb3", "space_group": "P4/mmm", "property": "Mössbauer parameters", "of": {"nucleus": "121Sb"}, "method": {"name": "r²SCAN", "program": "dft", "known_error": "In our tests its isomer shifts missed 16 measured ones by 0.5 mm/s on average, and its quadrupole couplings missed 83 measured ones of various elements, three of them Sb's, by 10% in the median."}, "notes": ["The parameters are for atoms at rest. Velocities are for the γ ray of 37.13 keV. The coupling is eQVzz, for the ground level's tabulated quadrupole moment Q of −543 mb (Stone, IAEA, INDC(NDS)-0833, 2021). A site's number counts its element's sites in the structure's order.", "The hyperfine field rests on the calculated magnetic order, leaves out its orbital and dipolar parts, and isn't given as a value. At Sb in Pd₂MnSb it was 15% too large (Phys. Rev. C 13, OSTI 7362589).", "The isomer shift is against InSb, from the density at the nucleus by a straight line that is fitted to the measured shifts of 16 sites. In our tests that line put InSb itself at +0.47 mm/s, and not at zero. How well it ranks similar crystals hasn't been tested.", "Spin–orbit coupling is left out, which can move the gradients at and beside Sb. In our tests it moved some heavy elements' by next to nothing, and Bi's in Bi₂Se₃ by over half.", "The gradients are those of the magnetic state, whose order, uneven filling of the orbitals or slight distortion can give a site a gradient or an asymmetry that the structure's symmetry forbids.", "The remaining notes are on the crystal's structure and ground state.", "r²SCAN puts the magnetic metals Cr, Fe and Co too low in energy beside many of their compounds, so one that has been made can seem unstable, most of all where that element is among its competing phases.", "r²SCAN can give a metal moments that are too large, or that the real one lacks, and can choose the wrong order."], "caution": "Some of these results are doubtful; see the notes after them.", "values": {"sites": {"Sb1": {"isomer_shift_mm_per_s": 3.09, "quadrupole_coupling_mm_per_s": -0.18, "Vzz_1e21_V_per_m2": 0.41, "asymmetry": 0, "Vzz_axis": "along c", "contact_hyperfine_field_T": null}, "Sb2": {"isomer_shift_mm_per_s": 3.03, "quadrupole_coupling_mm_per_s": -1.07, "Vzz_1e21_V_per_m2": 2.43, "asymmetry": 0, "Vzz_axis": "along c", "contact_hyperfine_field_T": null}}, "mean_isomer_shift_mm_per_s": 3.05}, "structure": {"cell": {"a": 3.663, "c": 14.503}, "sites": [["Fe", "1a", 0, 0, 0], ["Ni", "1c", 0.5, 0.5, 0], ["Ni", "1d", 0.5, 0.5, 0.5], ["Ni", "2h", 0.5, 0.5, 0.2456], ["Ni", "4i", 0, 0.5, 0.1142], ["Ni", "4i", 0, 0.5, 0.3722], ["Sb", "1b", 0, 0, 0.5], ["Sb", "2g", 0, 0, 0.2426]], "relaxed_in": "r²SCAN", "starting_structure": "a calculated one from the Alexandria database"}, "ground_state": {"method": "r²SCAN", "program": "dft", "energy_above_hull_meV_per_atom": 41, "magnetic_order": "ferromagnetic", "kind_of_order_is_decided_in_this_method": false}, "notes_on_the_results": {"notes": ["At Sb1, a coarser mesh of k-points changes the quadrupole coupling by 0.02 mm/s.", "At Sb1 the calculation gives a contact hyperfine field of −1.1 T, counted as positive along the crystal's net spin moment.", "At Sb2 the calculation gives a contact hyperfine field of +15.2 T, counted as positive along the crystal's net spin moment.", "By Löwdin's projections, Sb1's valence shell holds 1.61 s and 3.60 p electrons, of which the p orbital along the axis of Vzz holds 1.20 electrons, and the two across it 1.20 each on average; Sb2's valence shell holds 1.61 s and 3.66 p electrons, of which the p orbital along the axis of Vzz holds 1.22 electrons, and the two across it 1.22 each on average. These counts move charge from anions to cations, so they compare only between sites with like neighbours, and to about 0.03 electron. In our tests an imbalance of under 0.2 electron followed the gradient poorly. In a few test crystals an s electron was worth about −19 mm/s of shift, and a p electron +1.", "The remaining notes are on the crystal's structure and ground state.", "The magnetic order is undecided, since the lowest states are too close to rank with confidence."]}, "run_times": {"this_property": ["r²SCAN single point with electric field gradients, 2 runs (16 atoms, spin-polarised): 1.9 min (484 k-points) and 3.6 min (972 k-points) on 16 vCPUs (Intel Xeon).", "r²SCAN single point (16 atoms, 1,296 k-points, spin-polarised): 2.3 min on 16 vCPUs (AMD EPYC).", "Together these used 2.1 vCPU-hours."]}}